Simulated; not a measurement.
{"series": "Loss of nacnac from M(nacnac)2 as a radical, in the gas", "what_changes": "the central atom, M", "about": "These values are gathered from the members' own records, and the series may have further members that aren't given here. A pair of members is compared in the methods that have both. The methods disagree on it if two put it in opposite orders, each by more than any stated margin, and it's otherwise too close to tell if one is within that margin. Signs are counted likewise. A percentage is null where the mean size is within the margin. Agreement between methods doesn't show that they're right.", "quantities": [{"quantity": "the reaction's enthalpy at 298 K, in kJ/mol", "methods_and_checks": [{"for": ["Mg(nacnac)2", "Ca(nacnac)2", "Sr(nacnac)2", "Ba(nacnac)2", "Zn(nacnac)2", "Ge(nacnac)2", "Sn(nacnac)2"], "about": "Single points, in Gaussian bases, on PBE0-D3(BJ) structures, with shared vibrational and spin–orbit terms. CCSD(T) is in a triple-zeta basis, with MP2's correction to quadruple zeta. A member may never have been made. The check that follows covers only the members that are marked as within it. On 36 measured main-group bond enthalpies (nearly all to H, halogens or alkyls, and none of them to Ga or In), ωB97M-V is off by a mean of 10 kJ/mol (3.1%), and passes the marks that were set beforehand."}, {"for": ["Mn(nacnac)2", "Fe(nacnac)2", "Ru(nacnac)2", "Co(nacnac)2", "Ni(nacnac)2", "Pd(nacnac)2", "Pt(nacnac)2", "Cu(nacnac)2"], "about": "Single points, in Gaussian bases, on PBE0-D3(BJ) structures, with shared vibrational and spin–orbit terms. CCSD(T) is in a triple-zeta basis, with MP2's correction to quadruple zeta. A member may never have been made. The check that follows covers only the members that are marked as within it. On 30 measured transition metals' bond enthalpies (nearly all to F, Cl or methyl, and none of them to Zr or Hf), ωB97M-V is off by a mean of 18 kJ/mol (4.8%), and passes the marks that were set beforehand."}], "members": [{"member": "Mg(nacnac)2", "ωB97M-V": 472.5, "PBE0-D3(BJ)": 447.9, "r²SCAN-D4": 444.6, "ωB97M(2)": 459.0}, {"member": "Ca(nacnac)2", "ωB97M-V": 429.3, "PBE0-D3(BJ)": 410.1, "r²SCAN-D4": 406.2, "ωB97M(2)": 418.8}, {"member": "Sr(nacnac)2", "ωB97M-V": 393.6, "PBE0-D3(BJ)": 375.4, "r²SCAN-D4": 369.8, "ωB97M(2)": 385.0}, {"member": "Ba(nacnac)2", "ωB97M-V": 375.1, "PBE0-D3(BJ)": 355.4, "r²SCAN-D4": 350.8, "ωB97M(2)": 365.9}, {"member": "Mn(nacnac)2", "ωB97M-V": 417.2, "PBE0-D3(BJ)": 396.3, "r²SCAN-D4": 387.9, "ωB97M(2)": 406.0}, {"member": "Fe(nacnac)2", "note": "The methods disagree on the spin of Fe(nacnac)2: the triplet is lower in ωB97M(2). Every value is for the quintet. The methods disagree on the spin of Fe(nacnac): the sextet is lower in PBE0-D3(BJ). Every value is for the quartet.", "ωB97M-V": 429.9, "PBE0-D3(BJ)": 445.5, "r²SCAN-D4": 442.9, "ωB97M(2)": 436.9}, {"member": "Ru(nacnac)2", "note": "In ωB97M-V the triplet of Ru(nacnac)2 is only 11 kJ/mol higher, which is too little to be sure of its spin.", "ωB97M-V": 406.7, "PBE0-D3(BJ)": 416.7, "r²SCAN-D4": 421.9, "ωB97M(2)": 455.9}, {"member": "Co(nacnac)2", "ωB97M-V": 426.0, "PBE0-D3(BJ)": 428.5, "r²SCAN-D4": 418.1, "ωB97M(2)": 411.7}, {"member": "Ni(nacnac)2", "ωB97M-V": 358.1, "PBE0-D3(BJ)": 355.5, "r²SCAN-D4": 363.4, "ωB97M(2)": 332.8}, {"member": "Pd(nacnac)2", "ωB97M-V": 296.0, "PBE0-D3(BJ)": 297.0, "r²SCAN-D4": 315.1, "ωB97M(2)": 335.2}, {"member": "Pt(nacnac)2", "ωB97M-V": 404.8, "PBE0-D3(BJ)": 400.5, "r²SCAN-D4": 401.2, "ωB97M(2)": 437.8}, {"member": "Cu(nacnac)2", "ωB97M-V": 255.1, "PBE0-D3(BJ)": 261.0, "r²SCAN-D4": 270.9, "ωB97M(2)": 233.9}, {"member": "Zn(nacnac)2", "ωB97M-V": 403.7, "PBE0-D3(BJ)": 393.0, "r²SCAN-D4": 388.5, "ωB97M(2)": 411.9}, {"member": "Ge(nacnac)2", "note": "In ωB97M-V, Ge(nacnac)2 is a mixture of spins (⟨S²⟩ is 1.03, against 0.00 for a pure singlet), and its energy isn't corrected for that. In ωB97M-V the triplet of Ge(nacnac)2 is only 2 kJ/mol higher, which is too little to be sure of its spin.", "ωB97M-V": 125.3, "PBE0-D3(BJ)": 141.3, "r²SCAN-D4": 126.4, "ωB97M(2)": 132.5}, {"member": "Sn(nacnac)2", "ωB97M-V": 298.2, "PBE0-D3(BJ)": 279.6, "r²SCAN-D4": 279.3, "ωB97M(2)": 307.7}], "agreement": {"margin": 4.0, "all methods": {"on_each_member's_sign": {"agree": 15, "disagree": 0}, "on_each_pair's_order": {"agree": 84, "disagree": 10, "too_close_to_tell": 11}}, "PBE0-D3(BJ) against ωB97M-V": {"on_each_member's_sign": {"agree": 15, "disagree": 0}, "on_each_pair's_order": {"agree": 92, "disagree": 3, "too_close_to_tell": 10}, "mean_difference": -5.85, "mean_absolute_difference_as_percent_of_the_mean_size": 3.5, "mean_absolute_difference_in_changes_between_members_as_percent_of_their_mean_size": 17.6}, "r²SCAN-D4 against ωB97M-V": {"on_each_member's_sign": {"agree": 15, "disagree": 0}, "on_each_pair's_order": {"agree": 91, "disagree": 4, "too_close_to_tell": 10}, "mean_difference": -6.97, "mean_absolute_difference_as_percent_of_the_mean_size": 4.4, "mean_absolute_difference_in_changes_between_members_as_percent_of_their_mean_size": 22.1}, "ωB97M(2) against ωB97M-V": {"on_each_member's_sign": {"agree": 15, "disagree": 0}, "on_each_pair's_order": {"agree": 86, "disagree": 8, "too_close_to_tell": 11}, "mean_difference": 2.63, "mean_absolute_difference_as_percent_of_the_mean_size": 4.9, "mean_absolute_difference_in_changes_between_members_as_percent_of_their_mean_size": 26.9}}}]}